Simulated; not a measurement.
{"formula": "ThPt2Ge2", "space_group": "P4/nmm", "property": "electron–phonon coupling and superconductivity", "method": {"name": "An attempt at harmonic phonons and their coupling to the electrons by linear response in r²SCAN, without spin–orbit coupling", "program": "dft", "known_error": "In our tests, several metals that have been made had an imaginary phonon in PBEsol, and of the 48 that didn't, three had one in r²SCAN."}, "structure": {"origin_choice": 2, "cell": {"a": 4.38, "c": 9.932}, "sites": [["Th", "2c", 0.25, 0.25, 0.2457], ["Pt", "2a", 0.75, 0.25, 0], ["Pt", "2c", 0.25, 0.25, 0.6213], ["Ge", "2b", 0.75, 0.25, 0.5], ["Ge", "2c", 0.25, 0.25, 0.8684]], "relaxed_in": "r²SCAN", "starting_structure": "a calculated one from the Materials Project"}, "values": {"electron_phonon_coupling_lambda": null, "superconducting_temperature_K": null}, "ground_state": {"method": "r²SCAN", "program": "dft", "energy_above_hull_meV_per_atom": 0, "magnetic_order": "none"}, "notes_on_the_results": {"notes": ["No value is given. In r²SCAN it has an imaginary harmonic phonon, of 5.8i meV at q = (0.5, 0, 0) in the reciprocal axes of the cell that is given. The crystal may distort, or be held by its atoms' own motion, or the functional may be wrong. Over the two modes of that frequency, Pt has 68% of the atoms' mean square displacement and Ge 32%. That displacement is 100% in the plane of a and b. Of the mean square motion between Pt and its nearest neighbours (Ge), 4% is along the bonds and the rest across them. Spin–orbit coupling is left out, which may matter with Th and Pt."]}, "run_times": {"this_property": ["r²SCAN single point, 2 runs (10 atoms): 15 s (64 k-points) and 37 s (486 k-points) on 4 vCPUs (Intel Xeon).", "r²SCAN relaxation (10 atoms, 196 k-points, 4 steps): 32 s on 4 vCPUs (Intel Xeon).", "r²SCAN DFPT electron–phonon coupling with its ground state, Boltzmann resistivity and Eliashberg equations, stopped early after an imaginary phonon (10 atoms, 216 k-points, 8-point q-mesh): 4.7 min on 60 vCPUs (Intel Xeon).", "Together these used 4.8 vCPU-hours."]}}